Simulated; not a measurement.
{"material": "amorphous C₅₁H₃₁Si₁₈ at 1.798 g/cm³", "nominal_atomic_percent": {"C": 51.0, "H": 31.0, "Si": 18.0}, "how_its_cells_were_made": "Learned potentials (NEPs) cooled 6 melts of about 129 atoms (starting temperature 3400 to 4000 K) at 7.4 to 32 K/ps, at the stated density. Of several coolings of each, the amorphous one of lowest energy was annealed by the learned potential PET-MAD. The amorphous ones were 3 from NEP89 and 3 from the NEP fitted to PBEsol. VASP, in r²SCAN+rVV10 without spin, then relaxed each glass's atoms at 0 K. Springs hindered gas molecules from forming while it was hot. The density is an input. So fast a quench leaves far more dangling bonds than a real film has, and the composition may really crystallise or unmix.", "cell": "Number 2 of 5. One cell's values scatter about the glass's.", "atoms_in_the_cell": {"C": 65, "H": 40, "Si": 23}, "structure": {"method": "A learned potential's quench, last relaxed in r²SCAN+rVV10 by our DFT code.", "cubic_cell_side_angstrom": 11.065, "positions_angstrom": {"C": [[3.63, 6.98, 4.44], [2.81, 2.55, 1.44], [8.6, 6.04, 7.64], [8.83, 8.24, 9.78], [2.39, 1.81, 0.25], [0.48, 7.07, 8.52], [2.87, 5.99, 2.02], [6.01, 5.23, 0.18], [10.01, 8.75, 1.34], [1.82, 10.1, 1.9], [2.59, 7.6, 2.35], [8.61, 2.18, 2.72], [0.44, 3.95, 7.96], [8.09, 10.41, 1.32], [10.76, 2.87, 1.8], [2.8, 4.92, 10.24], [4.72, 7.17, 9.48], [1.49, 5.43, 1.68], [8.55, 4.55, 2.55], [0.46, 6.31, 2.57], [9.57, 5.49, 10.14], [2.5, 8.75, 1.27], [4.64, 4.22, 4.45], [4.74, 1.93, 10.51], [5.15, 2.53, 0.62], [2.69, 10.67, 3.07], [6.39, 5.39, 9.77], [3.41, 1.6, 10.28], [6.93, 7.42, 3.1], [6.15, 6.8, 0.67], [9.41, 2.55, 8.25], [10.89, 5.93, 5.76], [9.49, 4.21, 3.71], [1.56, 7.34, 9.48], [2.85, 1.78, 8.92], [10.2, 3.46, 7.25], [9.24, 4.81, 1.27], [5.43, 9.81, 1.78], [3.85, 9.31, 6.28], [4.85, 9.86, 5.18], [7.85, 2.55, 10.3], [6.56, 10.87, 1.5], [8.27, 3.19, 9.01], [1.18, 7.6, 3.07], [10.2, 3.94, 0.81], [4.15, 2.86, 1.58], [8.43, 8.84, 1.6], [3.67, 7.91, 3.37], [8.66, 10.83, 10.94], [2.84, 6.06, 7.19], [10.31, 10.55, 3.67], [8.55, 4.18, 4.96], [1.63, 4.18, 4.03], [0.63, 10.19, 10.32], [10.73, 4.5, 10.51], [5.78, 6.3, 8.98], [6.03, 6.83, 2.19], [7.84, 3.21, 2.23], [10.6, 1.36, 1.24], [10.47, 2.14, 9.3], [9.09, 6.01, 0.45], [9.91, 2.84, 3.18], [7.96, 8.32, 2.92], [4.78, 7.31, 11.03], [0.23, 3.47, 9.49]], "H": [[1.25, 3.3, 7.58], [10.5, 2.26, 3.9], [9.06, 1.64, 7.73], [4.4, 3.15, 4.49], [6.31, 0.32, 0.57], [2.07, 1.08, 8.62], [11.0, 0.16, 4.19], [10.51, 2.82, 6.41], [2.97, 0.65, 2.89], [5.57, 4.33, 3.9], [8.19, 8.81, 9.1], [4.21, 9.57, 7.28], [3.6, 1.92, 8.14], [7.23, 1.67, 10.07], [1.73, 3.45, 4.84], [7.86, 5.36, 2.78], [6.52, 0.58, 2.26], [4.85, 4.55, 5.47], [6.74, 7.14, 4.14], [1.33, 7.55, 4.16], [0.05, 1.39, 8.86], [7.9, 6.72, 7.14], [8.25, 3.16, 5.22], [2.14, 10.68, 4.02], [5.93, 8.86, 1.9], [8.48, 8.64, 3.82], [2.88, 9.81, 6.19], [7.63, 4.7, 4.71], [4.76, 8.14, 8.96], [10.58, 6.98, 5.72], [5.81, 9.35, 5.29], [5.48, 6.0, 2.6], [4.47, 3.44, 2.43], [9.69, 10.07, 4.43], [0.67, 10.58, 9.3], [6.13, 6.47, 7.97], [3.36, 5.17, 6.82], [5.42, 1.86, 9.66], [7.88, 10.69, 10.19], [5.05, 10.91, 5.43]], "Si": [[0.23, 9.29, 2.6], [2.06, 3.24, 9.88], [9.76, 6.9, 8.89], [3.2, 5.28, 3.8], [6.81, 3.43, 0.64], [9.95, 9.5, 10.7], [3.51, 7.44, 6.1], [10.55, 6.99, 1.12], [4.29, 9.67, 3.35], [0.04, 5.23, 4.05], [3.07, 6.34, 9.02], [8.04, 4.94, 9.05], [7.91, 7.5, 0.27], [9.43, 1.51, 10.8], [0.92, 5.77, 7.28], [4.17, 9.07, 0.45], [9.42, 4.94, 6.42], [4.03, 5.62, 0.49], [1.07, 0.37, 0.65], [1.94, 8.85, 10.52], [1.43, 3.59, 2.26], [1.12, 5.77, 10.92], [9.29, 0.46, 2.35]]}}, "density": {"method": "It's an input.", "g_per_cm3": 1.8}, "pressure": {"method": "The static pressure at that density, in r²SCAN+rVV10 by our DFT code.", "known_error": "It was within 1.5 GPa of VASP's in 19 films. It depends on the quench, and isn't a prediction of a deposited film's stress.", "gpa": -1.9}, "thermal_conductivity": {"method": "Calculated by the harmonic theory of Allen and Feldman, in r²SCAN+rVV10 without spin, by our plane-wave PAW DFT code. That relaxed the cell's atoms again at its volume, to 0.003 eV/Å, and found its force constants by perturbation theory, at 500 eV and the k-point (¼, ¼, ¼). They were interpolated to 4×4×4 wavevectors. The long-ranged forces of the Born charges are left out in this cell, where the filled and empty levels at that k-point, which may be a defect's, lie within 0.5 eV, and the levels there are smeared by 0.05 eV. A mode's diffusivity sums its couplings to the others by the heat flux, and we gave that sum's delta function a Gaussian's standard deviation of 2 meV, which is four spacings of the lower half of the modes. The modes have Bose–Einstein statistics, and the structure is frozen at every temperature. Anharmonicity, the long free paths of sound waves, any electrons' heat and a film's interfaces are left out.", "known_error": "It failed its check, and can read far too low. For 17 films of silicon nitride, silicon and carbon at room temperature, it gave a median 0.7 of the measured value, and 0.4 to 1.0 for eight in ten. It told them apart no better than one constant does. Hydrogenated silicon came out at a third of the measured value, and a bulk diamond-like carbon at under a tenth. Three carbon films read 0.8 to 1.5 at room temperature, and 0.4 to 0.9 at 100 K.", "cautions": ["Some of these results are doubtful; see the notes after them."], "at_300_k_w_per_m_k": 0.589, "along_x_y_and_z_at_300_k_w_per_m_k": [0.752, 0.554, 0.461], "by_temperature_w_per_m_k": {"100 K": 0.254, "150 K": 0.38, "200 K": 0.473, "250 K": 0.54, "300 K": 0.589, "400 K": 0.652, "500 K": 0.689, "600 K": 0.712}, "notes_on_the_results": {"cautions": ["In this cell, halving or doubling the Gaussian changes the value at 100 K by 12%."]}}, "notes_on_the_results": {"remarks": ["At this density 1 of the 6 melts ended with a large hole, or with no network that runs through the cell in all three directions, and is left out."]}, "run_times": ["r²SCAN+rVV10 relaxation, perturbation theory and Allen–Feldman sums in our DFT code (128 atoms): 680 s on 16 vCPUs (AMD EPYC)."]}